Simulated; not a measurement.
{"formula": "Cu3Al", "space_group": "Pmmn", "property": "dilute substitutional solute", "of": {"solute": "Ba"}, "method": {"name": "r²SCAN supercell, relaxed in a fixed cell and corrected for its strain", "program": "dft", "known_error": "In pure non-magnetic metals, plain r²SCAN missed 22 measured heats of solution by 0.13 eV on average and up to 0.5, 32 changes of volume by 0.6 Å³ and up to 3.8, with transition metals' the worst, and 18 bindings with a vacancy by 0.07 eV and up to 0.2, and all three heats at saturation were 0.3 to 0.7 eV too high; no compound was checked."}, "notes": ["One atom of Ba took the place of one of Al or Cu in a supercell of 64 atoms that repeats every 9.8 Å, and the atoms were relaxed in the fixed cell. Each of three unlike sites was calculated.", "An element's sites are numbered in the order in which the structure lists them."], "values": {"replaces": "Al", "heat_of_solution_from_its_element_eV": 3.96, "chemical_potential_of_the_replaced_atom_for_that_heat_from_its_element_eV": -0.69, "heat_of_solution_at_saturation_eV": 4.09, "change_of_volume_Å3_per_solute_atom": 24.6}, "structure": {"origin_choice": 2, "cell": {"a": 4.189, "b": 5.119, "c": 4.492}, "sites": [["Cu", "2a", 0.25, 0.25, 0.1661], ["Cu", "4e", 0.25, 0.0009, 0.6627], ["Al", "2b", 0.25, 0.75, 0.1632]], "relaxed_in": "r²SCAN", "starting_structure": "a calculated one from the Materials Project"}, "ground_state": {"method": "r²SCAN", "program": "dft", "energy_above_hull_meV_per_atom": 0, "magnetic_order": "none"}, "notes_on_the_results": {"notes": ["Its heat of solution on Al is 3.96 eV, counted from bcc Ba (space group Im-3m). That is for the growth of the host that favours the solute most, with a chemical potential, counted from the element at 0 K, of −0.69 eV for Al, in equilibrium with solid Cu₁₀Al₃ (structure by analogy). The heat would be 5.30 eV on Cu2 and 5.39 eV on Cu1, in the growth that favours each. So those differences needn't be site preferences. The Ba prefers the site of Al to that of Cu2 by 1.37 eV where the host is grown poorest in Al, and the site of Al to that of Cu2 by 1.24 eV where it is poorest in Cu. At saturation the heat on Al is 4.09 eV, with chemical potentials, counted from the elements at 0 K, of −0.13 eV for Ba and −0.69 eV for Al, in equilibrium with solid Cu₁₀Al₃ (structure by analogy) and solid BaCu₂Al (structure by analogy). That heat depends on how stable solid Cu₁₀Al₃ and solid BaCu₂Al really are, for which only a predicted structure was used. The higher the heat at saturation, the less dissolves.", "With the Ba on Al, relaxing moves the nearest atoms: 12 Cu by 0.20 Å outwards on average. The Ba stays on the site, and as nearest neighbours has 12 Cu at 2.72 to 2.81 Å. By the cell's stress and the host's bulk modulus, each atom of Ba would swell the crystal by 24.6 Å³, or 204% of a mean atom's volume. For the fixed cell's strain, 0.24 eV has been taken off its energy there. For a large misfit, larger cells changed the heats by up to 0.2 eV in our three tests, and may change them by more. This state has no moments, and no run started with one on the solute.", "On Cu2 the Ba would change the volume by +29.1 Å³, and has 8 Cu at 2.67 to 2.81 Å and 4 Al at 2.82 to 2.95 Å. On Cu1 it would change the volume by +29.4 Å³, and has 8 Cu at 2.65 to 2.86 Å and 4 Al at 2.83 to 2.99 Å.", "No site between the atoms was calculated. Each cell was relaxed again after the Ba had been pushed 0.3 Å off its place, so that no symmetry could hold it. That gained no more than 0.02 eV. A lower form may still have been missed. Zero-point motion and the entropy of vibrations are left out."]}, "run_times": {"this_property": ["Choice of a supercell: 3 s on 16 vCPUs (AMD EPYC).", "r²SCAN single point (8 atoms, 1,728 k-points): 33 s on 4 vCPUs (Intel Xeon 6975P-C).", "r²SCAN single point, 8 runs: from 13 s (8 atoms, 1,728 k-points) to 5.0 min (64 atoms, 6×6×6 k-mesh) on 16 vCPUs (AMD EPYC), summing to 20 min.", "r²SCAN relaxation in a fixed cell, 9 runs (64 atoms, 3×3×3 k-mesh): from 60 s (4 steps) to 3.0 min (5 steps) on 16 vCPUs (AMD EPYC), summing to 17 min.", "Together these used 9.8 vCPU-hours.", "Its runs, timed or not, include those on the perfect crystal, but not any shared ones behind its elements' energies and its competing phases."]}}